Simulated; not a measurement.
{"material": "amorphous Ge₄₆S₄₀Te₁₄", "nominal_atomic_percent": {"Ge": 46.0, "S": 40.0, "Te": 14.0}, "how_its_cells_were_made": "A learned potential (a NEP) cooled 6 melts of about 100 atoms (starting temperature 1200 K) at 0.7 K/ps, under 0.3 GPa, and another, PET-MAD, annealed them. VASP, in r²SCAN+rVV10 without spin, then relaxed each glass's atoms and volume at 0 K. The melts were cooled under a load, which was chosen to bring six trial glasses near their measured densities. So fast a quench leaves more disorder than a real glass has, and the composition may really crystallise or unmix.", "cell": "Number 1 of 6. One cell's values scatter about the glass's.", "atoms_in_the_cell": {"Ge": 46, "S": 40, "Te": 14}, "structure": {"method": "A learned potential's quench, last relaxed in r²SCAN+rVV10 by our DFT code.", "cubic_cell_side_angstrom": 13.833, "positions_angstrom": {"Ge": [[12.61, 9.84, 4.65], [9.35, 12.16, 2.72], [9.12, 9.51, 12.92], [8.01, 9.03, 1.26], [5.91, 4.33, 8.59], [8.36, 10.05, 3.6], [12.95, 2.97, 1.1], [11.97, 0.41, 4.27], [9.04, 10.72, 6.59], [7.01, 0.41, 8.13], [0.41, 4.25, 9.73], [5.15, 8.16, 8.53], [6.54, 11.43, 10.03], [9.78, 8.05, 4.45], [0.43, 3.49, 4.81], [5.99, 1.6, 4.63], [4.18, 3.68, 0.16], [11.29, 7.28, 12.58], [6.28, 4.5, 11.2], [7.86, 6.76, 5.69], [7.07, 5.59, 0.16], [3.74, 3.36, 3.84], [11.36, 6.32, 1.16], [4.43, 8.1, 6.12], [12.78, 1.55, 11.05], [1.99, 9.51, 3.61], [13.19, 13.63, 9.29], [7.68, 1.18, 11.66], [2.46, 11.21, 8.02], [4.81, 10.12, 1.92], [0.48, 13.48, 5.82], [13.25, 7.37, 9.64], [5.21, 13.79, 1.41], [2.27, 6.26, 7.86], [11.5, 11.78, 8.57], [1.72, 12.38, 0.36], [2.85, 1.28, 7.54], [5.88, 10.81, 4.17], [12.65, 10.96, 12.39], [7.49, 0.42, 0.31], [11.9, 4.28, 8.92], [9.51, 0.69, 3.43], [0.86, 4.79, 1.13], [8.7, 3.33, 6.44], [8.78, 11.05, 10.92], [1.54, 9.92, 11.07]], "S": [[7.46, 4.6, 5.07], [8.21, 12.17, 0.74], [11.16, 8.61, 6.11], [11.02, 4.06, 1.21], [13.66, 6.7, 0.97], [8.02, 3.19, 8.55], [8.26, 6.76, 1.64], [8.24, 1.25, 5.43], [2.8, 12.98, 6.53], [3.71, 6.7, 9.5], [5.7, 6.36, 12.39], [4.85, 2.86, 12.07], [5.59, 13.2, 3.6], [2.57, 5.17, 13.58], [13.03, 9.53, 10.35], [0.87, 10.23, 13.4], [10.34, 12.61, 6.74], [13.45, 1.95, 3.09], [11.24, 6.42, 9.27], [3.4, 9.95, 5.4], [0.9, 2.71, 11.2], [2.29, 2.01, 5.21], [8.46, 1.83, 1.79], [5.32, 1.49, 6.86], [11.33, 6.82, 3.42], [1.85, 4.11, 8.04], [3.17, 8.58, 2.0], [0.49, 7.57, 7.67], [5.97, 9.07, 0.34], [0.41, 8.2, 4.29], [11.04, 2.92, 10.45], [1.76, 4.78, 3.24], [4.2, 11.91, 0.45], [3.26, 6.23, 5.88], [11.33, 9.51, 13.7], [6.09, 7.81, 4.66], [0.64, 6.11, 10.98], [9.08, 7.51, 11.95], [0.05, 1.17, 7.62], [5.73, 4.43, 1.57]], "Te": [[9.78, 13.41, 10.89], [12.35, 0.83, 13.53], [9.53, 9.5, 8.99], [3.14, 1.71, 1.59], [13.67, 11.06, 6.98], [6.4, 11.49, 7.42], [11.24, 3.86, 6.37], [8.54, 4.06, 12.51], [11.9, 12.37, 2.31], [1.55, 11.99, 3.08], [7.4, 6.72, 8.37], [5.49, 13.75, 10.53], [1.66, 12.61, 10.36], [4.97, 9.54, 10.71]]}}, "density": {"method": "The volume that VASP's r²SCAN+rVV10 gave after the learned potential's quench.", "known_error": "It was about 4% under the measured density in 32 chalcogenide glasses and films.", "g_per_cm3": 4.02}, "thermal_conductivity": {"method": "Calculated by the harmonic theory of Allen and Feldman, in r²SCAN+rVV10 without spin, by our plane-wave PAW DFT code. That relaxed the cell's atoms again at its volume, to 0.003 eV/Å, and found its force constants by perturbation theory, at 300 eV and Γ. They were interpolated to 4×4×4 wavevectors, with the long-ranged forces of the Born charges. A mode's diffusivity sums its couplings to the others by the heat flux, and we gave that sum's delta function a Gaussian's standard deviation of 0.49 meV, which is four spacings of the lower half of the modes. The modes have Bose–Einstein statistics, and the structure is frozen at every temperature. Anharmonicity, the long free paths of sound waves, any electrons' heat and a film's interfaces are left out.", "known_error": "It usually reads low, and it failed its check on changes. For about 35 chalcogenide glasses and films at room temperature, it gave a median of about 0.75 of the measured value, and 0.6 to 1.15 for eight in ten. Most bulk selenides read about 0.7, as did Ge₂Sb₂Te₅, the best-measured film, while one laboratory's films and two Te-rich glasses mostly read high. It followed the changes among bulk Ge–Ga–Se glasses, but among like tellurides it did worse than assuming none. Other temperatures are unchecked, and many such glasses soften or crystallise below 600 K.", "cautions": ["Some of these results are doubtful; see the notes after them."], "at_300_k_w_per_m_k": 0.215, "along_x_y_and_z_at_300_k_w_per_m_k": [0.241, 0.208, 0.194], "by_temperature_w_per_m_k": {"100 K": 0.184, "150 K": 0.2, "200 K": 0.208, "250 K": 0.212, "300 K": 0.215, "400 K": 0.217, "500 K": 0.218, "600 K": 0.219}, "notes_on_the_results": {"cautions": ["In this cell, some interpolated modes away from Γ are imaginary, and are left out."]}}, "dielectric_response": {"method": "Perturbation theory in r²SCAN+rVV10 by our DFT code, on one shifted k-point, with the ions' part from the harmonic modes at Γ. One soft mode can dominate that part in a cell.", "known_error": "These weren't checked against measurements, and defect levels in a quenched cell's gap can inflate them. In 99 chalcogenide cells the electronic constant was a median 6% above that of a method in VASP, and the static one 9%. In this cell, the program warned that the k-points may be too few for this response.", "electronic_dielectric_constant": 10.7, "static_dielectric_constant": 21.6, "mean_born_charges_e": {"Ge": 2.24, "S": -2.08, "Te": -1.42}}, "run_times": ["r²SCAN+rVV10 relaxation, perturbation theory with a field and Allen–Feldman sums in our DFT code (100 atoms): 864 s on 16 vCPUs (AMD EPYC)."]}